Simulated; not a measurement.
{"formula": "W3Mo", "space_group": "P4/mmm", "property": "optical response and colour of a metal", "method": {"name": "r²SCAN", "program": "dft", "known_error": "In our tests on 21 metals, its reflectance near 633 nm missed the measured one by 4 percentage points in the median, but by 19 to 28 in copper, TiN and AuAl₂, and in an earlier test by 38 in VN."}, "notes": ["The spectrum is that of independent particles, without local fields or spin–orbit coupling. The free electrons' damping isn't calculated, but taken as 0.1 eV. The transitions between bands are smeared by 0.1 eV, and their lifetimes, which would smooth peaks and dips, are left out.", "A reflectance is a flat surface's at normal incidence, and the colour is that of its mirror reflection in daylight. They and ε are means over polarisations. The film is free-standing and has that mean ε, and the sunlight is AM1.5G. The sphere is far smaller than the wavelength, and a value for a range is a mean over photon energy.", "The lowest plasmon is taken as the first energy at which ε₁ rises through zero with an ε₂ under 2, or under 5 if that zero is sharp. The strongest peak of energy loss can lie far higher. Over 8 eV ε₁ often grazes zero, so the plasmon can be many eV wide, and another zero could have counted. Its energy hasn't been tested against measurement."], "values": {"unscreened_plasma_energy_of_free_electrons_eV": 7.44, "polarisation_of_plasmon_and_onset": "none, as they are those of the mean ε", "lowest_plasmon_eV": 15.7, "interband_onset_eV": null, "reflectance_percent": {"450 nm": 53, "550 nm": 56, "633 nm": 56, "650 nm": 56}, "permittivity_at_633_nm": {"ε1": 4.4, "ε2": 26}, "interband_ε2": {"0.5 eV": 28, "0.75 eV": 32, "1 eV": 22, "1.25 eV": 19, "1.5 eV": 20, "2 eV": 25, "3 eV": 23, "5 eV": 23}, "colour_CIELAB": {"L*": 79, "a*": -1, "b*": 2, "C*": 3}, "sunlight_absorbed_by_an_opaque_piece_percent": 37, "daylight_through_a_10_nm_film_percent": 17, "width_of_hyperbolic_range_eV": 0.0, "absorption_of_a_small_sphere_in_water_um2_per_um3": {"400 to 700 nm": 10, "700 to 1350 nm": 5.2}, "mean_interband_ε2_from_800_to_2500_nm": 24}, "structure": {"cell": {"a": 4.475, "c": 3.164}, "sites": [["W", "1a", 0, 0, 0], ["W", "2e", 0, 0.5, 0.5], ["Mo", "1c", 0.5, 0.5, 0]], "relaxed_in": "r²SCAN", "starting_structure": "a calculated one from the Alexandria database"}, "ground_state": {"method": "r²SCAN", "program": "dft", "energy_above_hull_meV_per_atom": 3, "magnetic_order": "none"}, "notes_on_the_results": {"notes": ["The mean ε₁ first rises through zero at 1.49 eV, but with an ε₂ of 21 that is too damped to count as a plasmon. The lowest zero that is sharp, or has little loss, is the plasmon at 15.70 eV.", "Up to 8 eV, the mean ε₂ of the transitions between bands has local peaks of 26 at 2.2 eV and 27 at 5.4 eV. It is already over 1 at 0.3 eV, the lowest energy that is looked at, so no onset is given. A clear window, in which it stays under 1 just above the plasmon, is looked for only where the plasmon lies under 5 eV.", "The absorption of a small sphere of it in water has no strong, clear peak between 0.5 and 5 eV, but rises to 22 μm² per μm³ by 5 eV. The sphere's plasmon needs ε₁ near −3.5 and a small ε₂.", "From 5.07 eV to 5.20 eV, ε₁ is negative for one polarisation and positive for another. But to count as hyperbolic it has to be larger in size than ε₂ in both, and no such range is 0.05 eV wide. Within that stretch it comes nearest at 5.19 eV, where ε is 0.29 + 26i across c and −0.26 + 23i along c."]}, "run_times": {"this_property": ["r²SCAN single point with independent-particle optics (4 atoms, 882 k-points, 40 empty bands): 9.3 min on 4 vCPUs (AMD EPYC)."]}}